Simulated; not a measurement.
{"formula": "Cu2Co3PdSe8", "space_group": "R3m", "property": "Bader charges", "method": {"name": "r²SCAN, with Bader's analysis of the density", "program": "our DFT code", "known_error": "In our tests on over 100 crystals, our DFT code's and VASP's mean charges of an element differed by 0.01 e in the median, and by about 0.3 e at most, in perchlorates, where our DFT code's match a calculation with all the electrons."}, "notes": ["Sites are numbered by element in the order of the structure's list, and are given only where an element's atoms differ by 0.05 e or more.", "A Bader charge is not an oxidation state: in a salt it's usually smaller, and in an alloy it also counts how the atoms share the space.", "Our own script averages the atoms' charges, and gives any maximum of the density on a bond between two like atoms of a non-metal or metalloid to those atoms.", "Electrons between the atoms, as in an electride, count as an atom's unless the density has a maximum there."], "values": {"mean_charges_e": {"Cu": 0.49, "Co": 0.57, "Pd": 0.13, "Se": -0.35}, "charges_of_unlike_sites_e": {"Cu1": 0.46, "Cu2": 0.52, "Se1": -0.44, "Se2": -0.34, "Se3": -0.27, "Se4": -0.41}, "mean_basin_volumes_Å3": {"Cu": 13.2, "Co": 10.2, "Pd": 21.1, "Se": 22.3}}, "structure": {"cell": {"a": 7.051, "c": 17.881}, "sites": [["Cu", "3a", 0, 0, 0], ["Cu", "3a", 0, 0, 0.372], ["Co", "9b", 0.1662, 0.8338, 0.2063], ["Pd", "3a", 0, 0, 0.7455], ["Se", "3a", 0, 0, 0.135], ["Se", "3a", 0, 0, 0.6076], ["Se", "9b", 0.1503, 0.8497, 0.465], ["Se", "9b", 0.1796, 0.8204, 0.9484]], "relaxed_in": "r²SCAN", "starting_structure": "a calculated one from the Alexandria database"}, "ground_state": {"method": "r²SCAN", "program": "our DFT code", "energy_above_hull_meV_per_atom": 57, "magnetic_order": "none"}, "run_times": {"this_property": ["Our DFT code, r²SCAN single point with Bader charges (14 atoms, 7×7×7 k-mesh): 1.8 min on 4 vCPUs (Intel Xeon)."]}}